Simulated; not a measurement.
{"material": "amorphous SiO₂/largely crystalline HfO₂ with an oxide layer of 50% Ca and 50% La", "family": "dipole layers between amorphous silica and largely crystalline hafnia", "design": {"dopant": "Ca", "codopant": "La", "share": 50}, "added_cations_1e14_per_cm2": {"Ca": 3.63, "La": 3.63}, "method": "Learned potentials made this structure. NEP89 quenched the two films, and PET-MAD relaxed them, and then, with every mass set to 25 u, melted the middle of the stack at 5000 K, held it at 3200 K for 4.5 ps, cooled it to 1400 K in 9 ps and then to 100 K, and relaxed it. r²SCAN at 500 eV (PAW, Γ point, dipole correction) then relaxed it for up to 12 steps, towards 0.12 eV/Å. Atoms tagged 0 stayed where the potentials put them, and those tagged 2 moved as one body. The undoped stacks' and crystalline oxides' values were calculated beforehand in the DFT code, with the same PAW files. A threshold shift is the vacuum step of a blank, which is the same stack with a layer of HfO₂, less this stack's.", "check_against_measurements": "This method missed its check: for six elements, differences between mean shifts were 0.32 V off, where 0.25 was allowed and predicting no change gives 0.44. That supports a large change's direction, and not its size. The other quantities are unchecked. No measured shift was compared for Ca.", "limits": "There is no silicon channel, gate metal or fixed charge, and the layer was put at the interface by hand. The potentials have no explicit long-range electrostatics. PET-MAD's energies favour large dipoles more than r²SCAN's do, so it probably exaggerates differences between layers. The slab's free faces can set its gap. The melt's height is fixed by an assumed volume for each oxide, which the added thickness mostly repeats.", "note": "This is one small glass. Its step scatters from glass to glass by 0.6 to 1.2 V, depending on the layer, so only the mean of many is a prediction. A state's shares are as the DFT code divides it among the atoms, and another division would give other shares.", "zero_of_the_shifts": "The blank only adds HfO₂ to HfO₂, which should shift nothing, yet its vacuum step lies 0.26 ± 0.05 V from that of the stack with no layer, for an unknown cause. So the zero of these shifts is unsure by about that much, and those from the blank were mostly more negative than the measured ones.", "threshold_shift_of_all_cells_V": {"mean": -0.722, "standard_error": 0.076, "cells": 127, "mean_from_the_stack_with_no_layer": -0.454}, "r2SCAN": {"vacuum_step_hafnia_less_silica_eV": -1.363, "slab_gap_eV": 4.242, "highest_filled_state_shares": {"Si": 0.04, "O": 0.94, "Hf": 0.0, "Ca": 0.02, "La": 0.0}, "lowest_empty_state_shares": {"Si": 0.0, "O": 0.42, "Hf": 0.56, "Ca": 0.0, "La": 0.01}, "threshold_shift_V": -0.033, "largest_force_left_eV_per_angstrom": 0.496, "dopants": {"Ca": {"effective_coordination_number": 3.9, "oxygen_bond_angstrom": 2.296, "share_of_its_oxygens_on_Si": 1.0, "share_of_its_oxygens_on_Hf": 0.12}, "La": {"effective_coordination_number": 5.27, "oxygen_bond_angstrom": 2.435, "share_of_its_oxygens_on_Si": 0.58, "share_of_its_oxygens_on_Hf": 0.47}}, "Si_O_Si_bridges": 40, "oxygens_on_one_Si": 16, "O_O_bonds": 0}, "structure_from_the_learned_potentials": {"cell_angstrom": [10.5, 10.5, 29.0], "elements": "Si O O Si O O O O O O O O O O Si O O O O Si O Si O Si O O O Si O O Si O Si Si O O O O O Si O O Si Si Si Si Si O O O O O O Si Si O O O Si Si Si Si O O O O O O Si Si O O O O Hf O O Hf Hf O O Hf O O O O O Hf Hf O O Hf Hf O O Hf O O O O O Hf O O O Hf Hf Hf O O Hf O O O Hf O O O O O O O O Hf O Hf Hf Hf Hf O O O O O O O O Hf Hf Hf Hf O O O O Ca O La O O La La Ca La O O O Ca O Ca O O", "tags": "100111110011010010000000101011011001100100010100000110010011110011111001221221222221111112221121211121212221121212221122112211212111221212221111111111111111111111", "positions_angstrom": [[5.42, 5.298, 9.996], [6.033, 1.217, 6.385], [3.886, 8.082, 8.701], [3.164, 6.2, 11.959], [6.483, 9.636, 12.668], [10.436, 6.79, 11.716], [10.124, 0.408, 9.938], [4.076, 6.044, 10.609], [4.447, 2.524, 8.112], [1.002, 2.716, 5.348], [1.792, 3.79, 14.55], [7.798, 9.907, 10.29], [8.086, 0.843, 8.071], [1.332, 7.975, 9.746], [3.244, 1.565, 8.641], [6.092, 9.52, 7.917], [4.316, 2.457, 12.601], [9.304, 9.105, 8.12], [6.905, 5.936, 6.114], [1.547, 9.244, 5.952], [5.449, 5.414, 8.364], [9.769, 4.477, 8.581], [0.288, 3.91, 7.481], [2.596, 6.413, 6.075], [3.318, 1.967, 10.243], [10.462, 9.365, 5.673], [9.921, 4.27, 12.224], [6.982, 0.121, 7.087], [4.076, 6.075, 13.253], [7.241, 7.358, 14.36], [2.14, 1.703, 5.963], [0.248, 5.167, 9.727], [6.465, 10.203, 11.192], [4.805, 9.402, 8.888], [7.857, 9.764, 6.019], [5.376, 3.697, 10.45], [2.405, 7.685, 12.04], [8.753, 5.523, 7.891], [1.642, 5.239, 5.477], [1.083, 2.495, 15.272], [5.622, 3.816, 6.212], [9.032, 7.354, 6.056], [8.516, 5.862, 6.327], [9.188, 0.953, 14.048], [4.952, 2.414, 6.561], [10.462, 0.33, 11.531], [9.152, 8.893, 6.485], [4.192, 6.049, 6.056], [2.104, 0.169, 5.411], [2.278, 7.878, 5.37], [9.487, 4.816, 5.466], [0.244, 9.237, 11.929], [9.151, 0.829, 12.396], [5.515, 5.344, 6.728], [2.284, 7.912, 8.452], [5.262, 9.359, 10.433], [2.138, 6.531, 7.63], [2.01, 1.713, 7.599], [8.844, 10.33, 9.112], [0.965, 7.954, 11.296], [0.293, 5.256, 11.327], [7.21, 6.117, 15.47], [3.814, 0.082, 8.479], [1.738, 9.137, 7.556], [8.893, 3.414, 9.372], [10.212, 2.211, 14.305], [6.697, 5.817, 10.812], [6.023, 1.295, 10.969], [4.743, 2.327, 11.064], [0.465, 4.179, 5.891], [3.65, 2.209, 5.614], [7.709, 1.152, 14.644], [7.333, 10.183, 23.585], [2.086, 3.172, 23.603], [7.662, 8.474, 19.541], [2.086, 10.176, 23.591], [4.529, 6.669, 23.652], [2.367, 8.374, 19.421], [5.958, 3.172, 22.111], [9.773, 3.176, 23.649], [7.333, 3.179, 23.579], [0.713, 10.177, 22.119], [9.775, 6.679, 23.643], [9.78, 10.089, 14.738], [8.769, 10.173, 19.925], [3.447, 10.389, 19.186], [0.976, 3.275, 19.884], [5.11, 3.381, 18.102], [7.816, 4.898, 19.586], [2.085, 6.679, 23.601], [4.529, 3.166, 23.647], [0.715, 3.178, 22.128], [2.314, 5.124, 19.33], [0.983, 1.27, 18.113], [10.098, 4.926, 21.833], [5.077, 10.007, 18.002], [2.122, 8.424, 21.639], [5.391, 10.242, 16.014], [6.189, 10.122, 19.898], [1.877, 7.496, 15.091], [7.37, 8.426, 21.634], [10.086, 6.748, 17.93], [10.096, 8.428, 21.827], [3.851, 8.29, 17.866], [2.125, 4.929, 21.646], [8.628, 8.427, 23.216], [3.377, 1.419, 23.224], [7.442, 1.402, 19.522], [8.894, 1.28, 17.958], [7.371, 4.934, 21.63], [2.293, 1.46, 19.591], [4.528, 10.169, 23.649], [0.985, 6.7, 19.927], [9.774, 10.177, 23.642], [8.624, 1.427, 23.213], [7.368, 1.427, 21.627], [0.937, 8.519, 17.99], [6.289, 6.757, 19.966], [10.097, 1.43, 21.829], [4.842, 1.42, 21.828], [1.03, 10.112, 20.058], [9.4, 4.798, 18.24], [4.847, 4.923, 21.836], [3.377, 8.419, 23.225], [6.195, 3.142, 19.996], [5.161, 6.701, 18.252], [8.625, 4.926, 23.216], [10.196, 10.166, 18.495], [5.959, 10.172, 22.117], [8.68, 3.029, 19.822], [8.951, 8.72, 17.763], [1.346, 5.657, 17.617], [2.121, 1.431, 21.639], [4.845, 8.42, 21.834], [8.8, 6.787, 19.542], [7.335, 6.678, 23.595], [3.546, 6.688, 19.753], [0.716, 6.677, 22.124], [5.964, 6.673, 22.122], [3.38, 4.92, 23.229], [10.126, 2.917, 18.348], [6.476, 4.895, 18.134], [3.878, 5.133, 17.853], [5.754, 6.421, 16.213], [3.426, 3.057, 19.195], [9.614, 4.531, 14.649], [1.921, 5.11, 11.765], [3.079, 5.657, 15.587], [5.961, 1.455, 18.043], [7.422, 4.697, 14.737], [5.418, 1.736, 14.744], [7.582, 9.21, 15.662], [2.077, 2.898, 12.48], [1.544, 9.457, 14.396], [1.994, 1.18, 15.26], [6.42, 8.464, 17.912], [8.661, 6.47, 16.302], [6.089, 7.316, 12.481], [0.273, 3.229, 16.467], [7.862, 3.719, 11.144], [1.287, 0.966, 12.09], [4.691, 3.172, 16.17]]}, "structure_after_r2SCAN": {"cell_angstrom": [10.5, 10.5, 29.0], "elements": "Si O O Si O O O O O O O O O O Si O O O O Si O Si O Si O O O Si O O Si O Si Si O O O O O Si O O Si Si Si Si Si O O O O O O Si Si O O O Si Si Si Si O O O O O O Si Si O O O O Hf O O Hf Hf O O Hf O O O O O Hf Hf O O Hf Hf O O Hf O O O O O Hf O O O Hf Hf Hf O O Hf O O O Hf O O O O O O O O Hf O Hf Hf Hf Hf O O O O O O O O Hf Hf Hf Hf O O O O Ca O La O O La La Ca La O O O Ca O Ca O O", "tags": "100111110011010010000000101011011001100100010100000110010011110011111001221221222221111112221121211121212221121212221122112211212111221212221111111111111111111111", "positions_angstrom": [[5.462, 5.244, 9.971], [6.033, 1.217, 6.385], [3.886, 8.082, 8.701], [3.12, 6.178, 11.868], [6.552, 9.6, 12.64], [10.471, 6.93, 11.75], [10.179, 0.425, 9.852], [4.127, 6.003, 10.589], [4.447, 2.524, 8.112], [1.002, 2.716, 5.348], [1.536, 4.046, 14.252], [7.841, 9.9, 10.28], [8.086, 0.843, 8.071], [1.336, 8.004, 9.743], [3.244, 1.565, 8.641], [6.092, 9.52, 7.917], [4.436, 2.581, 12.577], [9.304, 9.105, 8.12], [6.905, 5.936, 6.114], [1.547, 9.244, 5.952], [5.449, 5.414, 8.364], [9.769, 4.477, 8.581], [0.288, 3.91, 7.481], [2.596, 6.413, 6.075], [3.362, 1.957, 10.25], [10.462, 9.365, 5.673], [9.729, 4.487, 12.126], [6.982, 0.121, 7.087], [3.961, 5.952, 13.198], [7.132, 7.29, 13.965], [2.14, 1.703, 5.963], [0.165, 5.293, 9.682], [6.515, 10.194, 11.172], [4.805, 9.402, 8.888], [7.857, 9.764, 6.019], [5.438, 3.643, 10.365], [2.503, 7.703, 11.951], [8.753, 5.523, 7.891], [1.642, 5.239, 5.477], [0.684, 2.927, 15.075], [5.622, 3.816, 6.212], [9.032, 7.354, 6.056], [8.516, 5.862, 6.327], [9.005, 1.221, 13.816], [4.952, 2.414, 6.561], [10.504, 0.44, 11.453], [9.152, 8.893, 6.485], [4.192, 6.049, 6.056], [2.104, 0.169, 5.411], [2.278, 7.878, 5.37], [9.487, 4.816, 5.466], [0.374, 9.394, 11.917], [9.128, 0.967, 12.193], [5.515, 5.344, 6.728], [2.284, 7.912, 8.452], [5.306, 9.33, 10.43], [2.138, 6.531, 7.63], [2.01, 1.713, 7.599], [8.872, 10.339, 9.094], [1.034, 8.062, 11.321], [0.208, 5.397, 11.273], [6.927, 6.475, 15.368], [3.814, 0.082, 8.479], [1.738, 9.137, 7.556], [8.961, 3.344, 9.331], [9.849, 2.565, 14.141], [6.743, 5.756, 10.766], [6.05, 1.263, 10.942], [4.799, 2.315, 11.04], [0.465, 4.179, 5.891], [3.65, 2.209, 5.614], [7.468, 1.452, 14.17], [7.026, 10.973, 23.243], [1.778, 3.962, 23.26], [7.375, 9.22, 19.199], [1.778, 10.966, 23.248], [4.222, 7.459, 23.309], [2.067, 9.199, 19.021], [5.65, 3.962, 21.769], [9.466, 3.966, 23.306], [7.026, 3.969, 23.236], [0.405, 10.967, 21.776], [9.467, 7.469, 23.3], [9.48, 10.403, 14.649], [8.462, 10.959, 19.57], [3.152, 11.186, 18.787], [0.667, 4.07, 19.589], [4.758, 4.15, 17.873], [7.474, 5.647, 19.259], [1.778, 7.469, 23.259], [4.222, 3.957, 23.304], [0.408, 3.968, 21.785], [2.021, 5.89, 19.076], [0.663, 2.092, 17.839], [9.791, 5.717, 21.491], [4.821, 10.771, 17.621], [1.814, 9.214, 21.296], [5.174, 10.96, 15.664], [5.894, 10.91, 19.532], [1.281, 7.578, 14.832], [7.062, 9.216, 21.291], [9.77, 7.442, 17.689], [9.789, 9.218, 21.485], [3.548, 9.09, 17.452], [1.817, 5.719, 21.303], [8.32, 9.217, 22.873], [3.07, 2.209, 22.882], [7.166, 2.164, 19.167], [8.6, 2.068, 17.617], [7.064, 5.724, 21.287], [1.989, 2.224, 19.27], [4.221, 10.959, 23.307], [0.659, 7.554, 19.552], [9.467, 10.967, 23.299], [8.317, 2.217, 22.87], [7.061, 2.218, 21.285], [0.732, 9.348, 17.462], [5.954, 7.538, 19.622], [9.79, 2.22, 21.486], [4.534, 2.21, 21.485], [0.71, 10.854, 19.682], [9.026, 5.549, 17.921], [4.54, 5.713, 21.494], [3.07, 9.209, 22.882], [5.895, 3.912, 19.667], [4.835, 7.492, 17.914], [8.318, 5.717, 22.874], [9.863, 10.95, 18.112], [5.652, 10.963, 21.774], [8.38, 3.789, 19.507], [8.713, 9.373, 17.543], [0.983, 6.207, 17.427], [1.814, 2.222, 21.297], [4.538, 9.211, 21.491], [8.477, 7.503, 19.292], [7.027, 7.468, 23.252], [3.222, 7.539, 19.4], [0.408, 7.468, 21.782], [5.656, 7.463, 21.779], [3.073, 5.71, 22.887], [9.834, 3.72, 18.036], [6.136, 5.659, 17.801], [3.571, 5.888, 17.614], [5.51, 7.164, 15.889], [3.13, 3.839, 18.998], [9.324, 5.106, 14.362], [1.848, 5.152, 11.622], [2.644, 5.857, 15.365], [5.703, 2.262, 17.639], [7.093, 4.89, 15.041], [5.594, 2.653, 14.781], [7.104, 9.487, 15.057], [2.213, 3.011, 12.418], [1.268, 9.743, 14.898], [1.499, 1.589, 15.347], [6.129, 9.21, 17.566], [8.282, 7.144, 16.119], [5.941, 7.322, 12.183], [-0.095, 3.941, 16.106], [7.892, 3.58, 11.072], [1.231, 1.235, 12.002], [4.133, 3.852, 16.009]]}, "run_times": ["melt and quench of 2 cells with the learned potential PET-MAD, 64 runs (162 atoms): 2,109 to 5,651 s each on 4 vCPUs (AMD EPYC, Intel Xeon).", "r²SCAN relaxation, 128 runs (162 atoms): 99 to 1,797 s each on 16 vCPUs (AMD EPYC, Intel Xeon).", "HSE06 single point, 4 runs (162 atoms): 420 to 709 s each on 16 vCPUs (AMD EPYC)."]}